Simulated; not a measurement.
{"series": "Ions by the loss of S from MoO₃₋ₙSₙ, in the gas", "what_changes": "the number of O ligands that S replaces, n", "about": "These values are gathered from the members' own records, and the series may have further members that aren't given here. A pair of members is compared in the methods that have both. The methods disagree on it if two put it in opposite orders, each by more than any stated margin, and it's otherwise too close to tell if one is within that margin. Signs are counted likewise. A percentage is null where the mean size is within the margin. Agreement between methods doesn't show that they're right.", "quantities": [{"quantity": "the threshold at 0 K of dissociative attachment, with the electron on what is lost, in eV", "methods_and_checks": ["A threshold is the least energy that an electron has to bring for the parts at rest, with no barrier or resonance calculated, and a negative one means that the step gives out energy. Single points in PySCF, in a triple-zeta basis with diffuse functions (quadruple zeta for CCSD(T)), on ωB97X-D3(BJ) structures, with a shared spin–orbit shift and, unless the value is vertical, zero-point energy. A member may never have been made. Each ion has the lowest form that any start reached. Other isomers weren't searched for, and may lie lower. Thresholds of attachment aren't checked against measurements."], "members": [{"member": "e⁻ + MoO2S → MoO2 + S⁻", "note": "ωB97M-V is 0.37 eV from CCSD(T) for this value, so the main value is unsure.", "ωB97M-V": 1.88, "PBE0-D3(BJ)": 2.07, "r²SCAN-D4": 2.25, "B2GP-PLYP-D3(BJ)": 2.47, "CCSD(T)": 2.24}, {"member": "e⁻ + MoOS2 → MoOS + S⁻", "note": "ωB97M-V is 0.41 eV from CCSD(T) for this value, so the main value is unsure.", "ωB97M-V": 1.84, "PBE0-D3(BJ)": 2.04, "r²SCAN-D4": 2.24, "B2GP-PLYP-D3(BJ)": 2.57, "CCSD(T)": 2.26}, {"member": "e⁻ + MoS3 → MoS2 + S⁻", "note": "ωB97M-V is 0.43 eV from CCSD(T) for this value, so the main value is unsure. CCSD(T) is unsure, since its triples move it by 0.61 eV for this value. Its own record has more doubts.", "ωB97M-V": 1.87, "PBE0-D3(BJ)": 2.07, "r²SCAN-D4": 2.25, "B2GP-PLYP-D3(BJ)": 2.79, "CCSD(T)": 2.3}], "agreement": {"margin": 0.05, "all methods": {"on_each_member's_sign": {"agree": 3, "disagree": 0}, "on_each_pair's_order": {"agree": 0, "disagree": 0, "too_close_to_tell": 3}}, "PBE0-D3(BJ) against ωB97M-V": {"on_each_member's_sign": {"agree": 3, "disagree": 0}, "on_each_pair's_order": {"agree": 0, "disagree": 0, "too_close_to_tell": 3}, "mean_difference": 0.197, "mean_absolute_difference_as_percent_of_the_mean_size": 10.6, "mean_absolute_difference_in_changes_between_members_as_percent_of_their_mean_size": null}, "r²SCAN-D4 against ωB97M-V": {"on_each_member's_sign": {"agree": 3, "disagree": 0}, "on_each_pair's_order": {"agree": 0, "disagree": 0, "too_close_to_tell": 3}, "mean_difference": 0.383, "mean_absolute_difference_as_percent_of_the_mean_size": 20.6, "mean_absolute_difference_in_changes_between_members_as_percent_of_their_mean_size": null}, "B2GP-PLYP-D3(BJ) against ωB97M-V": {"on_each_member's_sign": {"agree": 3, "disagree": 0}, "on_each_pair's_order": {"agree": 0, "disagree": 0, "too_close_to_tell": 3}, "mean_difference": 0.747, "mean_absolute_difference_as_percent_of_the_mean_size": 40.1, "mean_absolute_difference_in_changes_between_members_as_percent_of_their_mean_size": null}, "CCSD(T) against ωB97M-V": {"on_each_member's_sign": {"agree": 3, "disagree": 0}, "on_each_pair's_order": {"agree": 0, "disagree": 0, "too_close_to_tell": 3}, "mean_difference": 0.403, "mean_absolute_difference_as_percent_of_the_mean_size": 21.6, "mean_absolute_difference_in_changes_between_members_as_percent_of_their_mean_size": null}}}, {"quantity": "the threshold at 0 K of dissociative ionisation, in eV", "methods_and_checks": ["A threshold is the least energy that an electron has to bring for the parts at rest, with no barrier or resonance calculated, and a negative one means that the step gives out energy. Single points in PySCF, in a triple-zeta basis with diffuse functions (quadruple zeta for CCSD(T)), on ωB97X-D3(BJ) structures, with a shared spin–orbit shift and, unless the value is vertical, zero-point energy. A member may never have been made. Each ion has the lowest form that any start reached. Other isomers weren't searched for, and may lie lower. The check that follows covers only the members that are marked as within it. On 16 measured thresholds of dissociative ionisation (of halomethanes, three hydrides and three carbonyls), ωB97M-V is off by a mean of 0.25 eV (2.1%), which passes the limit of 3% that was set beforehand, as do its trends."], "members": [{"member": "e⁻ + MoO2S → MoO2⁺ + S + 2 e⁻", "note": "In the reference determinant of B2GP-PLYP-D3(BJ), MoO2⁺ is a mixture of spins (⟨S²⟩ is 0.91, against 0.75 for a pure doublet), which makes B2GP-PLYP-D3(BJ) less sure.", "ωB97M-V": 12.64, "PBE0-D3(BJ)": 12.83, "r²SCAN-D4": 13.03, "B2GP-PLYP-D3(BJ)": 13.08, "CCSD(T)": 12.73}, {"member": "e⁻ + MoOS2 → MoOS⁺ + S + 2 e⁻", "note": "In the reference determinant of CCSD(T), MoOS⁺ is a mixture of spins (⟨S²⟩ is 0.98, against 0.75 for a pure doublet), which makes CCSD(T) less sure.", "ωB97M-V": 12.31, "PBE0-D3(BJ)": 12.5, "r²SCAN-D4": 12.71, "B2GP-PLYP-D3(BJ)": 12.65, "CCSD(T)": 12.48}, {"member": "e⁻ + MoS3 → MoS2⁺ + S + 2 e⁻", "note": "CCSD(T) is unsure, since its triples move it by 0.60 eV for this value. The double hybrid lies 0.68 eV outside the other functionals' range for this value. Either side may be wrong, as where one determinant describes a species badly. Its own record has more doubts.", "ωB97M-V": 12.1, "PBE0-D3(BJ)": 12.29, "r²SCAN-D4": 12.49, "B2GP-PLYP-D3(BJ)": 13.17, "CCSD(T)": 12.31}], "agreement": {"margin": 0.05, "all methods": {"on_each_member's_sign": {"agree": 3, "disagree": 0}, "on_each_pair's_order": {"agree": 1, "disagree": 2}}, "PBE0-D3(BJ) against ωB97M-V": {"on_each_member's_sign": {"agree": 3, "disagree": 0}, "on_each_pair's_order": {"agree": 3, "disagree": 0}, "mean_difference": 0.19, "mean_absolute_difference_as_percent_of_the_mean_size": 1.5, "mean_absolute_difference_in_changes_between_members_as_percent_of_their_mean_size": 0.0}, "r²SCAN-D4 against ωB97M-V": {"on_each_member's_sign": {"agree": 3, "disagree": 0}, "on_each_pair's_order": {"agree": 3, "disagree": 0}, "mean_difference": 0.393, "mean_absolute_difference_as_percent_of_the_mean_size": 3.2, "mean_absolute_difference_in_changes_between_members_as_percent_of_their_mean_size": 1.9}, "B2GP-PLYP-D3(BJ) against ωB97M-V": {"on_each_member's_sign": {"agree": 3, "disagree": 0}, "on_each_pair's_order": {"agree": 1, "disagree": 2}, "mean_difference": 0.617, "mean_absolute_difference_as_percent_of_the_mean_size": 5.0, "mean_absolute_difference_in_changes_between_members_as_percent_of_their_mean_size": 135.2}, "CCSD(T) against ωB97M-V": {"on_each_member's_sign": {"agree": 3, "disagree": 0}, "on_each_pair's_order": {"agree": 3, "disagree": 0}, "mean_difference": 0.157, "mean_absolute_difference_as_percent_of_the_mean_size": 1.3, "mean_absolute_difference_in_changes_between_members_as_percent_of_their_mean_size": 22.2}}}, {"quantity": "the threshold at 0 K of dissociative attachment, with the electron on what remains, in eV", "methods_and_checks": ["A threshold is the least energy that an electron has to bring for the parts at rest, with no barrier or resonance calculated, and a negative one means that the step gives out energy. Single points in PySCF, in a triple-zeta basis with diffuse functions (quadruple zeta for CCSD(T)), on ωB97X-D3(BJ) structures, with a shared spin–orbit shift and, unless the value is vertical, zero-point energy. A member may never have been made. Each ion has the lowest form that any start reached. Other isomers weren't searched for, and may lie lower. Thresholds of attachment aren't checked against measurements."], "members": [{"member": "e⁻ + MoO2S → MoO2⁻ + S", "note": "CCSD(T) is unsure, since its triples move it by 0.81 eV for this value.", "ωB97M-V": 1.92, "PBE0-D3(BJ)": 2.09, "r²SCAN-D4": 2.42, "B2GP-PLYP-D3(BJ)": 2.6, "CCSD(T)": 2.2}, {"member": "e⁻ + MoOS2 → MoOS⁻ + S", "note": "ωB97M-V is 0.38 eV from CCSD(T) for this value, so the main value is unsure. CCSD(T) is unsure, since its triples move it by 0.87 eV for this value.", "ωB97M-V": 1.55, "PBE0-D3(BJ)": 1.74, "r²SCAN-D4": 2.07, "B2GP-PLYP-D3(BJ)": 2.41, "CCSD(T)": 1.93}, {"member": "e⁻ + MoS3 → MoS2⁻ + S", "note": "ωB97M-V is 0.45 eV from CCSD(T) for this value, so the main value is unsure. CCSD(T) is unsure, since its triples move it by 0.94 eV for this value.", "ωB97M-V": 1.32, "PBE0-D3(BJ)": 1.52, "r²SCAN-D4": 1.83, "B2GP-PLYP-D3(BJ)": 2.41, "CCSD(T)": 1.77}], "agreement": {"margin": 0.05, "all methods": {"on_each_member's_sign": {"agree": 3, "disagree": 0}, "on_each_pair's_order": {"agree": 2, "disagree": 0, "too_close_to_tell": 1}}, "PBE0-D3(BJ) against ωB97M-V": {"on_each_member's_sign": {"agree": 3, "disagree": 0}, "on_each_pair's_order": {"agree": 3, "disagree": 0}, "mean_difference": 0.187, "mean_absolute_difference_as_percent_of_the_mean_size": 11.7, "mean_absolute_difference_in_changes_between_members_as_percent_of_their_mean_size": 5.0}, "r²SCAN-D4 against ωB97M-V": {"on_each_member's_sign": {"agree": 3, "disagree": 0}, "on_each_pair's_order": {"agree": 3, "disagree": 0}, "mean_difference": 0.51, "mean_absolute_difference_as_percent_of_the_mean_size": 31.9, "mean_absolute_difference_in_changes_between_members_as_percent_of_their_mean_size": 3.3}, "B2GP-PLYP-D3(BJ) against ωB97M-V": {"on_each_member's_sign": {"agree": 3, "disagree": 0}, "on_each_pair's_order": {"agree": 2, "disagree": 0, "too_close_to_tell": 1}, "mean_difference": 0.877, "mean_absolute_difference_as_percent_of_the_mean_size": 54.9, "mean_absolute_difference_in_changes_between_members_as_percent_of_their_mean_size": 68.3}, "CCSD(T) against ωB97M-V": {"on_each_member's_sign": {"agree": 3, "disagree": 0}, "on_each_pair's_order": {"agree": 3, "disagree": 0}, "mean_difference": 0.37, "mean_absolute_difference_as_percent_of_the_mean_size": 23.2, "mean_absolute_difference_in_changes_between_members_as_percent_of_their_mean_size": 28.3}}}]}